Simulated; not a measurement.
{"formula": "Sr2AuN", "space_group": "Cmcm", "property": "optical response and colour of a metal", "method": {"name": "r²SCAN", "program": "dft", "known_error": "In our tests on 21 metals, its reflectance near 633 nm missed the measured one by 4 percentage points in the median, but by 19 to 28 in copper, TiN and AuAl₂, and in an earlier test by 38 in VN."}, "notes": ["The spectrum is that of independent particles, without local fields or spin–orbit coupling. The free electrons' damping isn't calculated, but taken as 0.1 eV. The transitions between bands are smeared by 0.1 eV, and their lifetimes, which would smooth peaks and dips, are left out.", "A reflectance is a flat surface's at normal incidence, and the colour is that of its mirror reflection in daylight. They and ε are means over polarisations. The film is free-standing and has that mean ε, and the sunlight is AM1.5G. The sphere is far smaller than the wavelength, and a value for a range is a mean over photon energy. The dip is the lowest clear local minimum from 390 to 750 nm, and its place is only rough.", "r²SCAN puts the filled d bands of Au too high, so any transitions from them begin too low, in a true metal by some tenths of an eV."], "caution": "Some of these results are doubtful; see the notes after them.", "structure": {"cell": {"a": 3.751, "b": 19.074, "c": 5.254}, "sites": [["Sr", "4c", 0, 0.1003, 0.25], ["Sr", "4c", 0, 0.2855, 0.25], ["Au", "4c", 0, 0.4602, 0.25], ["N", "4c", 0, 0.6921, 0.25]], "relaxed_in": "r²SCAN", "starting_structure": "a measured one from the Crystallography Open Database"}, "values": {"unscreened_plasma_energy_of_free_electrons_eV": null, "polarisation_of_plasmon_and_onset": "none, as they are those of the mean ε", "lowest_plasmon_eV": null, "interband_onset_eV": null, "reflectance_percent": {"450 nm": 32, "550 nm": 39, "633 nm": 45, "650 nm": 43}, "permittivity_at_633_nm": {"ε1": 5.4, "ε2": 16}, "dip_in_reflectance": {"wavelength_nm": 440, "reflectance_percent": 31}, "interband_ε2": {"0.5 eV": 7.2, "0.75 eV": 3.8, "1 eV": 3.9, "1.25 eV": 7.3, "1.5 eV": 13, "2 eV": 15, "3 eV": 9.6, "5 eV": 4.5}, "colour_CIELAB": {"L*": 69, "a*": 5, "b*": 9, "C*": 10}, "sunlight_absorbed_by_an_opaque_piece_percent": 62, "daylight_through_a_10_nm_film_percent": 40, "width_of_hyperbolic_range_eV": 0.19, "absorption_of_a_small_sphere_in_water_um2_per_um3": {"400 to 700 nm": 17, "700 to 1350 nm": 4.0}, "mean_interband_ε2_from_800_to_2500_nm": 6.5}, "ground_state": {"method": "r²SCAN", "program": "dft", "energy_above_hull_meV_per_atom": 3, "magnetic_order": "none"}, "notes_on_the_results": {"notes": ["In this method it is a semimetal, whose few free carriers depend on how the Fermi level is smeared. Their plasma energy comes out about 0.8 eV (1.0 along a, 0.4 along b and 0.8 along c), which is too rough to count as a value, and the plasmon gets none either.", "Up to 8 eV, the mean ε₂ of the transitions between bands has local peaks of 16 at 1.9 eV and 11 at 3.1 eV. It is already over 1 at 0.3 eV, the lowest energy that is looked at, so no onset is given.", "At 633 nm, by axis, ε is 6.6 + 9.4i along a, 4.3 + 17i along b and 5.3 + 21i along c. Depending on the polarisation, it reflects 35% along a, 48% along b and 51% along c, a contrast of 16 points.", "Between 0.5 and 5 eV, a small sphere of it in water absorbs with its most prominent peak at 3.88 eV, where its cross-section for each volume is 65 μm² per μm³ and ε is −1.8 + 3.8i for the polarisation that absorbs most. The sphere's plasmon needs ε₁ near −3.5 and a small ε₂.", "From 0.39 eV to 0.58 eV the crystal is hyperbolic: ε₁ is negative for one polarisation and positive for another, and in both larger in size than ε₂. The loss matters least at 0.52 eV, where ε is −11 + 7.1i along a, 11 + 10i along b and 12 + 4.8i along c. Its lower end is set by the negative ε₁, where ε is −27 + 28i along a. Its upper end is set by the negative ε₁, where ε is −4.2 + 4.3i along a.", "The remaining notes are on the crystal's structure and ground state.", "The ground state's bands, in r²SCAN, touch or overlap only slightly, and that functional can close a real gap."]}, "run_times": {"this_property": ["r²SCAN single point with independent-particle optics (8 atoms, 160 k-points, 73 empty bands): 28 min on 4 vCPUs (AMD EPYC)."]}}